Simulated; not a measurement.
{"property": "adsorption energy", "adsorbate": "CoCp2", "adsorbate_name": "bis(cyclopentadienyl)cobalt", "adsorbate_formula": "C10H10Co", "surface": "bare Al(111)", "series": ["Adsorption of the compounds MCp2 on bare Al(111), changing the central atom M", "Adsorption of CoCp2 on the close-packed faces of bare metals, changing the metal"], "definition": "The energy of the slab with one adsorbate, less those of the relaxed clean slab and the free adsorbate, so that a negative one means binding. It has no zero-point, thermal or spin–orbit term.", "method": "Plane-wave PAW DFT, with a dipole correction and Gaussian smearing of 0.2 eV, extrapolated to none. r²SCAN+rVV10 relaxed the slabs at a cutoff of 570 eV with a shifted 2×2 mesh, and their energies are single points with a Γ-centred 3×3 mesh. rev-vdW-DF2 and vdW-DF2 each relaxed the lowest structure and its references again, with no search of its own (so a looser form may be lower in it) and with the slab scaled to its own lattice, at 510 eV (570 for vdW-DF2). The free adsorbate is in a box, at Γ with 0.01 eV of smearing, relaxed from a conformer that the learned potential OrbMol chose. The DFT code's cutoffs are the middle of a smooth edge, and its single points have its search for lower electronic states. Its runs with the adsorbate are spin-polarised, with a free moment.", "slab": "The slab was cut from the bulk crystal, with 4 atomic layers. The lowest 2 are held at the bulk's places. Its cell has 64 Al, and one adsorbate on one side, which is 0.91 per nm².", "search": "The learned potential PET-MAD with D3 and another learned potential proposed poses from 240 starts and 48 further moves. DFT took a few steps in 14 trials, and went on to relax 4. The search was for the whole molecule, and didn't look for its reactions, whose products may lie much lower. A further search with PET-MAD, from 80 more starts, let the molecule's ligands slip on its metal, and DFT's trials include its best whole poses. Starts were put in contact, so a barrier may lie between the gas and a structure here.", "known_errors": "Against 16 measured energies of NH₃ and small organic molecules on Cu, Ag, Au and Pt, r²SCAN+rVV10 failed our check. It missed them by 0.22 eV on average (31% of their mean), always binding too strongly, and changes between like cases by 0.22 eV (42%). The other methods' errors in the energies were 11% in rev-vdW-DF2, 34% in vdW-DF2 and 55% in RPBE (4 cases). None of those adsorbates had Co. Against the RPA on its own structures, on Cu, Ru, Mo and TiN, r²SCAN+rVV10 bound molecules more strongly by 0.42 eV on average (44%, in 38 cases), and atoms and radicals by 0.45 eV (12%, in 17). rev-vdW-DF2 did so by 21% and 13%. In 70 random cases, two searches that were at least as thorough as this one differed by over 0.05 eV in five (by up to 1.2 eV, or about 50%), and in a sixth only one of them found a minimum with the molecule whole. So a lower structure is missed in a few per cent or more. In 25 cases, 1.3 to 2 times the area moved the energy by 0.02 eV on average (1%), and 0.19 at most. On ten metallic faces two more held layers moved CO's and O's energies by 0.06 eV on average (2%), and by 0.13 at most.", "adsorption_energy_eV": {"r²SCAN+rVV10": -0.72, "rev-vdW-DF2": -0.81, "vdW-DF2": -0.54}, "agreement": "The 3 functionals agree on the sign. They span 0.27 eV, or 38% of r²SCAN+rVV10's value.", "log10_of_the_desorption_rate_per_s": {"about": "Only an estimate, which takes the binding energy for the barrier. Its prefactor of 1e16 per second is assumed, and could be off by two or three powers of ten. Each 0.1 eV of error in the energy is about another, and r²SCAN+rVV10 mostly binds too strongly, so the true rate is probably higher, and may lie outside the range. A reaction may come first.", "150 °C": {"r²SCAN+rVV10": 7, "range_over_the_functionals": [6, 10]}, "300 °C": {"r²SCAN+rVV10": 10, "range_over_the_functionals": [9, 11]}}, "in_r²SCAN+rVV10": {"geometry": {"about": "A bond here is a distance within 0.4 Å of the sum of two covalent radii, or 0.3 Å with H.", "binding": "No atom of it is within bonding distance of the surface, and it has no ordinary hydrogen bond.", "pair_that_comes_nearest_to_a_bond_ang": {"adsorbate C to surface Al": 3.2}, "height_of_its_lowest_C_over_the_outermost_Al_ang": 3.17, "its_most_changed_bonds_free_and_adsorbed_ang": {"Co–C": [[2.11, 2.074], [2.109, 2.078], [2.123, 2.093], [2.066, 2.046]], "C–C": [[1.414, 1.425], [1.405, 1.416], [1.442, 1.433], [1.442, 1.434]]}, "largest_move_in_the_slab_but_for_H_ang": {"Al": 0.04}, "shortest_distance_to_its_periodic_images_ang": 6.95}, "parts_of_the_energy_eV": {"straining_the_slab": 0.0, "straining_the_adsorbate": 0.02, "joining_the_two_in_those_shapes": -0.74}, "rVV10's_term_within_the_whole_eV": -0.37, "bader_charges_e": {"warning": "Some basins in these runs were ill defined or lay off the nuclei, so these charges are less sure than usual.", "net_on_the_adsorbate's_atoms": 0.15}, "dipole_of_the_free_adsorbate_debye": 0.04, "work_function_clean_and_covered_eV": [4.17, 3.03], "moments_muB": {"free_adsorbate": 1.0, "clean_slab": 0.0, "slab_with_the_adsorbate": 0.74, "of_which_on_the_adsorbate_by_hirshfeld": 0.71}, "other_relaxed_structures": [{"binding": "No atom of it is within bonding distance of the surface, and it has no ordinary hydrogen bond.", "energy_from_the_same_zero_eV": -0.64}, {"binding": "1 of its C is bonded to 1 Al of the surface.", "closest_bonds": ["adsorbate C (which had bonds to 2 C, 1 H and 1 Co) to surface Al, 2.04 Å"], "moment_muB": 0.0, "energy_from_the_same_zero_eV": -0.03}], "structure": {"about": "In Å, from the slab's nearest atom, with z along the outward normal.", "cell_ang": [[11.281, 0.0, 0.0], [-5.641, 9.77, 0.0], [0.0, 0.0, 28.0]], "adsorbate": ["Co 1.18 -0.63 4.95", "C 0.20 0.01 3.19", "C 0.28 -1.41 3.29", "C 1.66 -1.80 3.31", "C 2.44 -0.61 3.30", "C 1.54 0.50 3.28", "H -0.70 0.60 3.18", "H -0.56 -2.09 3.30", "H 2.04 -2.81 3.36", "H 3.51 -0.56 3.34", "H 1.82 1.54 3.29", "C 0.18 -1.33 6.60", "C 1.56 -1.72 6.68", "C 2.35 -0.55 6.68", "C 1.46 0.57 6.59", "C 0.12 0.09 6.61", "H -0.66 -2.00 6.56", "H 1.93 -2.73 6.69", "H 3.42 -0.50 6.68", "H 1.75 1.61 6.54", "H -0.78 0.69 6.54"], "nearest_atoms_of_the_slab": ["Al 0.00 0.00 0.00", "Al 2.83 -0.01 -0.02", "Al 1.42 -2.45 -0.02", "Al -1.41 -2.45 -0.01", "Al 1.41 2.45 -0.01", "Al -1.41 2.44 0.03", "Al -2.82 0.00 0.04", "Al 4.24 -2.45 0.03", "Al 5.64 -0.01 0.04", "Al 2.82 -4.89 0.04"]}}, "as_the_other_functionals_relaxed_it": {"rev-vdW-DF2": {"lattice_longer_by_percent": 1.3, "distance_from_its_C_to_Al_ang": 3.14}, "vdW-DF2": {"lattice_longer_by_percent": 2.6, "distance_from_its_C_to_Al_ang": 3.53}}, "orbital_levels_from_the_vacuum_eV": {"about": "An empty level within 1.2 eV of the vacuum is left out.", "r²SCAN+rVV10": {"free_adsorbate": {"highest_filled": -3.04, "lowest_empty": -2.17}}}, "runs_below": "They are those on the slab with its adsorbate, and any that ran out of memory. The references' had like inputs, and are left out with their warnings. The first steps were stopped after six on purpose, which the DFT code can call a failure.", "run_times": ["relaxations with a learned potential, and not DFT (85 atoms): 25 s on one shared H100.", "search for poses with the learned potential PET-MAD-S 1.6.0 and D3, 2 runs (85 atoms): 1,135 to 1,258 s each on 16 vCPUs (AMD EPYC).", "r²SCAN+rVV10 first steps from several poses in the DFT code, 4 runs (85 atoms): 419 to 1,909 s each on 8 vCPUs (AMD EPYC, Intel Xeon).", "r²SCAN+rVV10 relaxation, 5 runs (85 atoms): 78 to 2,399 s each on 8 vCPUs (AMD EPYC, Intel Xeon).", "run in the DFT code that needed more memory: 779 s on 8 vCPUs (Intel Xeon).", "r²SCAN+rVV10 single point (85 atoms): 577 s on 16 vCPUs (Intel Xeon).", "r²SCAN+rVV10 single point, 2 runs (85 atoms): 341 to 485 s each on 8 vCPUs (Intel Xeon).", "rev-vdW-DF2 relaxation (85 atoms): 333 s on 8 vCPUs (Intel Xeon).", "rev-vdW-DF2 single point (85 atoms): 408 s on 8 vCPUs (Intel Xeon).", "vdW-DF2 relaxation (85 atoms): 1,238 s on 8 vCPUs (Intel Xeon).", "vdW-DF2 single point (85 atoms): 250 s on 8 vCPUs (AMD EPYC)."]}